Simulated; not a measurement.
{"formula": "CuNiFeTe3", "space_group": "P2_1/m", "property": "altermagnetism and spin splitting", "method": {"name": "r²SCAN+rVV10", "program": "dft", "known_error": "Its classing of a given order agreed with a second analysis for all 137 antiferromagnets in our tests, so it is as sure as the calculated order and structure."}, "notes": ["These values belong to the calculated collinear order, which may well not be the real one, and another order would have others.", "The values leave out spin–orbit coupling.", "The remaining notes are on the crystal's structure and ground state.", "A non-collinear magnetic order, of which none was calculated, may be lower.", "r²SCAN+rVV10 can give a metal moments that are too large, or that the real one lacks, and can choose the wrong order."], "caution": "The crystal's structure or ground state is in some doubt; see the notes after the results.", "values": {"is_altermagnet": false, "largest_spin_moment_within_a_sphere_μB": 3.22}, "structure": {"cell": {"a": 7.392, "b": 3.741, "c": 10.015, "beta": 105.79}, "sites": [["Cu", "2e", 0.0974, 0.25, 0.0809], ["Ni", "2e", 0.5404, 0.25, 0.427], ["Fe", "2e", 0.6946, 0.25, 0.6973], ["Te", "2e", 0.0636, 0.25, 0.8164], ["Te", "2e", 0.2309, 0.25, 0.493], ["Te", "2e", 0.456, 0.25, 0.1695]], "relaxed_in": "r²SCAN+rVV10", "starting_structure": "a calculated one from the Open Quantum Materials Database"}, "ground_state": {"method": "r²SCAN+rVV10", "program": "dft", "energy_above_hull_meV_per_atom": 43, "magnetic_order": "antiferromagnetic"}, "notes_on_the_results": {"notes": ["In the calculated order, spins are opposed in all of the Fe–Fe pairs at 3.74 Å and in half at 4.61 Å. The real crystal's pattern can be another.", "It isn't an altermagnet, since a translation takes one spin's atoms to the other's, which makes the two spins' bands the same at every k-point. None of the orders that were searched is one.", "The remaining notes are on the crystal's structure and ground state.", "In its magnetic order, a distortion strains the crystal by up to 0.7% and shifts atoms by up to 0.03 Å, which is averaged out in the structure that is given."]}}